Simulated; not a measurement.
{"formula": "Cu(CO)(HSO4)", "space_group": "P2_1/c", "property": "orbital make-up of the electronic states", "method": {"name": "r²SCAN+rVV10, with Löwdin's projections of the states", "program": "our DFT code", "known_error": "In our tests on 61 crystals, our DFT code and VASP agreed within 0.05 eV on a centre and 1 point on a share nine times in ten, but another choice of orbitals often changes a share by 10 to 60% of itself, and typically moves a centre by 0.1 eV, or by 0.3 for an early metal's d and 0.7 for a metal's p."}, "notes": ["Our DFT code projects the states on free atoms' orbitals, made orthogonal by Löwdin's method, and our own script averages over energy, so counts and shares are approximate.", "A shell's centre is the mean energy of the middle 80% of its filled states, over all its element's atoms, and its marks are the means around their 10% and 90% points. Its count includes its share of the bonds, so a formally empty shell has one too.", "Energies are from the valence-band top, and states are counted down to −12 eV. A shell may have gaps between its marks, so its centre is a mean and needn't be a level. Weight in a distant band can pull a mark far out, and the centre too.", "The shares of the highest filled and the lowest empty state are means over any states that are degenerate with them. Those within 0.3 eV can differ, since a flatter band nearby can outweigh that state.", "The rest of the states lies in shells that aren't named, such as most elements' outer s, or in no orbital, as between the atoms. Most metals' empty p shells aren't projected on, so their neighbours' counts and shares take in part of that weight.", "The remaining notes are on the crystal's structure and ground state.", "r²SCAN binds monovalent Cu in oxides too weakly against divalent Cu and the metal, by about 0.1 eV for each Cu atom in our test against measurement. So it makes Cu₂O unstable against CuO and Cu, though the real one is stable.", "r²SCAN+rVV10 puts Cu's and Ag's filled d levels too high, so such a compound's gap is typically 0.8 to 1.5 eV too narrow, and can close."], "caution": "Some of these results are doubtful; see the notes after them.", "structure": {"cell": {"a": 8.06, "b": 4.781, "c": 11.845, "beta": 96.59}, "sites": [["Cu", "4e", 0.2489, 0.2447, 0.4588], ["H", "4e", 0.3898, 0.6425, 0.2937], ["C", "4e", 0.084, 0.0642, 0.3803], ["S", "4e", 0.3794, 0.747, 0.1184], ["O", "4e", 0.0175, 0.0722, 0.6659], ["O", "4e", 0.2482, 0.608, 0.5464], ["O", "4e", 0.3278, 0.7216, 0.7403], ["O", "4e", 0.3889, 0.0507, 0.5929], ["O", "4e", 0.4553, 0.1186, 0.88]], "relaxed_in": "r²SCAN+rVV10", "starting_structure": "a calculated one from the Open Quantum Materials Database"}, "values": {"filled_shells": {"Cu 3d": {"electrons_per_atom": 9.6, "centre_eV": -0.75, "lower_mark_eV": -3.3, "upper_mark_eV": -0.2}, "H 1s": {"electrons_per_atom": 0.4, "centre_eV": -9.83, "lower_mark_eV": -11.8, "upper_mark_eV": -5.5}, "C 2p": {"electrons_per_atom": 2.1, "centre_eV": -6.01, "lower_mark_eV": -7.1, "upper_mark_eV": -3.2}, "S 3p": {"electrons_per_atom": 1.3, "centre_eV": -7.8, "lower_mark_eV": -10.1, "upper_mark_eV": -4.7}, "O 2p": {"electrons_per_atom": 4.8, "centre_eV": -4.96, "lower_mark_eV": -8.9, "upper_mark_eV": -2.0}}, "shares_within_0.3_eV_of_the_valence_band_top_percent": {"Cu 3d": 75, "O 2p": 15, "C 2p": 2, "the rest": 8}, "shares_within_0.3_eV_of_the_conduction_band_bottom_percent": {"C 2p": 59, "O 2p": 25, "Cu 3d": 7, "the rest": 8}, "shares_of_the_highest_filled_state_percent": {"Cu 3d": 66, "O 2p": 22, "C 2p": 3, "the rest": 9}, "shares_of_the_lowest_empty_state_percent": {"C 2p": 59, "O 2p": 25, "Cu 3d": 7, "H 1s": 1, "the rest": 8}}, "ground_state": {"method": "r²SCAN+rVV10", "program": "our DFT code", "energy_above_hull_meV_per_atom": 146, "magnetic_order": "none"}, "notes_on_the_results": {"notes": ["What a shell has below the lowest energy that is counted, as in the 2s bands of N, O and F, is left out, so its count can be short. That limit may run through a band here, so the marks and centres of H 1s and S 3p may depend on it."]}, "run_times": {"this_property": ["Our DFT code, r²SCAN+rVV10 single point with density of states (36 atoms, 54 k-points, 420-point k-mesh for the density of states): 2.1 min on 16 vCPUs (Intel Xeon)."]}}